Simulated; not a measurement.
{"material": "amorphous Tm₂O₃ on 3C-SiC", "family": "amorphous insulators on silicon, germanium and other cubic channels", "design": {"channel": "3C-SiC", "host": "Tm", "guest": null, "share": 0.4, "nitrogen": 0}, "what": "one periodic stack of amorphous Tm₂O₃ and 3C-SiC(001), with two interfaces", "formula": "Tm32C60O68Si70", "method": "A stack is periodic, with two abrupt interfaces on 3C-SiC(001), and has no native oxide, interlayer, hydrogen or fixed charge. Both of the channel's faces end in Si. The insulator has just enough extra anions to take the electrons of the faces' cut bonds. The insulator was melted and quenched between the faces by the learned potential PET-MAD, with every mass set to 25 u, under restraints that keep the channel whole, its back bonds free of anions, the anions apart and the film unpolarised. Then r²SCAN relaxed it for up to about eight steps at one k-point, with the channel's inner planes held, and lined up the two sides by the potentials at their atoms. The insulator's edges are medians over 6 cells of the glass alone, which PET-MAD quenched and r²SCAN relaxed. They are from PBE0 with 1/ε∞ of exact exchange, in one snapshot of PET-MAD's zero-point and 300 K vibrations. The channel's edges are HSE06's at r²SCAN's lattice, with the valence edge raised as spin–orbit coupling raises r²SCAN's. The code is our DFT code, but for the channel's lattice and spin–orbit shift and the glass's ε∞, which are VASP's.", "check_against_measurements": {"summary": "This method failed its check, against internal photoemission from one group on 12 channels and photoemission from seven groups on silicon. Between channels, a change in the insulator's conduction edge over the channel's valence edge was 0.68 eV off (root mean square), where 0.5 was allowed and predicting no change gives 0.70. A change of insulator was 0.69 eV off for electrons, against 0.64, and 0.87 for holes, against 0.92. Without silica, both were about twice as far off as predicting no change. Against internal photoemission, the conduction edges of insulators other than silica lay 0.5 eV too low on silicon, on average, and 0.5 eV too high on germanium. Barriers for holes were 0.7 eV too high on average, and Al₂O₃'s and HfO₂'s on silicon 0.9 to 2.3 eV too high. Nine of the alloy channels weren't compared, SiGe among them. The channel's gap, which the barrier for electrons subtracts, is unchecked, as are the density, the permittivity and the bonds.", "properties": {}}, "known_limit": "Where our DFT code holds a lanthanide's 4f shell in the core, it uses pslibrary's PAW files with an added f projector. That projector was set by agreement with VASP, so a repeat in VASP isn't wholly independent.", "caveats": ["The potential feels no long-range field, and it sets where the ions near the interface end up, and so the interface's dipole. Melting eight pairs again in r²SCAN moved their mean barriers by up to 0.7 eV, and the standard errors leave that out.", "A stack has a gap if r²SCAN gives it over 0.3 eV at its one k-point. The others are averaged in, and the mean is unsound if they are the majority.", "The learned potential treated Tm as Lu. DFT has Tm with its 4f shell in the core, so the edges leave out any 4f levels.", "By our own rule, a cell is partly crystallised if its cations' strongest Bragg peak is over half a perfect crystal's. Glassy ones have 0.15 to 0.4 of it, and some lie between.", "The hybrid's gaps of these glasses can miss those of real films by about 2 eV either way. Silica's is 9.9 eV against a measured 8.9 (Afanas'ev and Stesmans, 2000)."], "this_stack": {"electron_barrier_ev": 2.697, "hole_barrier_ev": 0.739, "r2scan_gap_at_one_k_point_ev": 2.399}, "mean_of_all_stacks": {"electron_barrier_ev": 2.853, "hole_barrier_ev": 0.583, "percent_with_a_gap": 100.0}, "partly_crystallised": false, "strongest_bragg_peak_of_the_cations": 0.386, "mean_atom_of_the_channel_faces": {"bonds_to_insulator_anions": 2.05, "bonds_to_insulator_cations": 0.0, "bonds_along_the_face": 0.0, "share_with_under_four_bonds": 0.0}, "largest_force_left_ev_angstrom": 0.085, "quench_ps": 13.8, "structure_from_learned_potential": {"lattice_angstrom": [[8.708, 4.354, 0.0], [-4.354, 8.708, 0.0], [0.0, 0.0, 29.565]], "sites_fractional": [["Si", 0.9857, 0.9966, 0.4395], ["Si", 0.2985, 0.086, 0.4531], ["Si", 0.2201, 0.4063, 0.4445], ["Si", 0.4969, 0.4999, 0.4349], ["Si", 0.4188, 0.8056, 0.4374], ["Si", 0.7007, 0.9014, 0.4386], ["Si", 0.582, 0.1997, 0.4358], ["Si", 0.8641, 0.2821, 0.4501], ["Si", 0.7686, 0.6049, 0.4437], ["Si", 0.1301, 0.7048, 0.4435], ["C", 0.2459, 0.2461, 0.4105], ["C", 0.3509, 0.9542, 0.4063], ["C", 0.4528, 0.6528, 0.4015], ["C", 0.5451, 0.351, 0.4008], ["C", 0.644, 0.0487, 0.4032], ["C", 0.7475, 0.7498, 0.4035], ["C", 0.8464, 0.4503, 0.412], ["C", 0.9391, 0.1526, 0.4071], ["C", 0.0505, 0.8447, 0.4064], ["C", 0.1555, 0.5504, 0.4071], ["Si", 0.0964, 0.2016, 0.3711], ["Si", 0.2006, 0.9014, 0.3687], ["Si", 0.3, 0.6009, 0.3668], ["Si", 0.3921, 0.2966, 0.3679], ["Si", 0.496, 0.0002, 0.3671], ["Si", 0.6015, 0.7008, 0.3657], ["Si", 0.7008, 0.4004, 0.368], ["Si", 0.7966, 0.1004, 0.3676], ["Si", 0.9016, 0.7964, 0.3682], ["Si", 0.9991, 0.4993, 0.3711], ["C", 0.15, 0.05, 0.3314], ["C", 0.45, 0.15, 0.3314], ["C", 0.35, 0.45, 0.3314], ["C", 0.65, 0.55, 0.3314], ["C", 0.55, 0.85, 0.3314], ["C", 0.85, 0.95, 0.3314], ["C", 0.75, 0.25, 0.3314], ["C", 0.05, 0.35, 0.3314], ["C", 0.95, 0.65, 0.3314], ["C", 0.25, 0.75, 0.3314], ["Si", 0.0, 0.0, 0.2945], ["Si", 0.3, 0.1, 0.2945], ["Si", 0.2, 0.4, 0.2945], ["Si", 0.5, 0.5, 0.2945], ["Si", 0.4, 0.8, 0.2945], ["Si", 0.7, 0.9, 0.2945], ["Si", 0.6, 0.2, 0.2945], ["Si", 0.9, 0.3, 0.2945], ["Si", 0.8, 0.6, 0.2945], ["Si", 0.1, 0.7, 0.2945], ["C", 0.25, 0.25, 0.2577], ["C", 0.35, 0.95, 0.2577], ["C", 0.45, 0.65, 0.2577], ["C", 0.55, 0.35, 0.2577], ["C", 0.65, 0.05, 0.2577], ["C", 0.75, 0.75, 0.2577], ["C", 0.85, 0.45, 0.2577], ["C", 0.95, 0.15, 0.2577], ["C", 0.05, 0.85, 0.2577], ["C", 0.15, 0.55, 0.2577], ["Si", 0.1, 0.2, 0.2209], ["Si", 0.2, 0.9, 0.2209], ["Si", 0.3, 0.6, 0.2209], ["Si", 0.4, 0.3, 0.2209], ["Si", 0.5, 1.0, 0.2209], ["Si", 0.6, 0.7, 0.2209], ["Si", 0.7, 0.4, 0.2209], ["Si", 0.8, 0.1, 0.2209], ["Si", 0.9, 0.8, 0.2209], ["Si", 1.0, 0.5, 0.2209], ["C", 0.15, 0.05, 0.1841], ["C", 0.45, 0.15, 0.1841], ["C", 0.35, 0.45, 0.1841], ["C", 0.65, 0.55, 0.1841], ["C", 0.55, 0.85, 0.1841], ["C", 0.85, 0.95, 0.1841], ["C", 0.75, 0.25, 0.1841], ["C", 0.05, 0.35, 0.1841], ["C", 0.95, 0.65, 0.1841], ["C", 0.25, 0.75, 0.1841], ["Si", 0.0, 0.0, 0.1473], ["Si", 0.3, 0.1, 0.1473], ["Si", 0.2, 0.4, 0.1473], ["Si", 0.5, 0.5, 0.1473], ["Si", 0.4, 0.8, 0.1473], ["Si", 0.7, 0.9, 0.1473], ["Si", 0.6, 0.2, 0.1473], ["Si", 0.9, 0.3, 0.1473], ["Si", 0.8, 0.6, 0.1473], ["Si", 0.1, 0.7, 0.1473], ["C", 0.25, 0.25, 0.1105], ["C", 0.35, 0.95, 0.1105], ["C", 0.45, 0.65, 0.1105], ["C", 0.55, 0.35, 0.1105], ["C", 0.65, 0.05, 0.1105], ["C", 0.75, 0.75, 0.1105], ["C", 0.85, 0.45, 0.1105], ["C", 0.95, 0.15, 0.1105], ["C", 0.05, 0.85, 0.1105], ["C", 0.15, 0.55, 0.1105], ["Si", 0.0958, 0.2015, 0.0755], ["Si", 0.1973, 0.8994, 0.0721], ["Si", 0.3037, 0.6025, 0.0728], ["Si", 0.4018, 0.2995, 0.0762], ["Si", 0.4998, 0.9978, 0.0748], ["Si", 0.5964, 0.7001, 0.0726], ["Si", 0.6988, 0.4013, 0.0746], ["Si", 0.8, 0.101, 0.075], ["Si", 0.9032, 0.8035, 0.0722], ["Si", 0.0002, 0.5058, 0.0741], ["C", 0.1388, 0.054, 0.0371], ["C", 0.4502, 0.1501, 0.04], ["C", 0.3547, 0.4455, 0.0388], ["C", 0.6476, 0.548, 0.0351], ["C", 0.5471, 0.8518, 0.0349], ["C", 0.848, 0.9561, 0.0368], ["C", 0.7496, 0.2518, 0.0384], ["C", 0.0461, 0.3531, 0.0399], ["C", 0.9576, 0.6555, 0.0328], ["C", 0.2574, 0.7513, 0.0317], ["Si", 0.9827, 0.0282, 0.9975], ["Si", 0.2911, 0.1168, 0.0076], ["Si", 0.2012, 0.3915, 0.0067], ["Si", 0.5036, 0.4718, 0.9998], ["Si", 0.3986, 0.8334, 0.9936], ["Si", 0.7017, 0.898, 0.0011], ["Si", 0.6043, 0.185, 0.0045], ["Si", 0.8952, 0.3163, 0.0032], ["Si", 0.7997, 0.6059, 0.0011], ["Si", 0.1225, 0.6784, 0.9929], ["Tm", 0.0502, 0.8499, 0.8932], ["O", 0.0184, 0.9262, 0.7644], ["O", 0.396, 0.998, 0.7445], ["Tm", 0.3475, 0.6492, 0.8981], ["O", 0.6948, 0.4683, 0.7275], ["Tm", 0.8846, 0.4343, 0.7631], ["Tm", 0.8151, 0.498, 0.8673], ["O", 0.7408, 0.071, 0.6926], ["O", 0.8456, 0.4589, 0.9729], ["O", 0.2921, 0.4971, 0.7692], ["O", 0.4903, 0.7034, 0.7555], ["O", 0.451, 0.1727, 0.4676], ["O", 0.6223, 0.5466, 0.4672], ["Tm", 0.7028, 0.9507, 0.6257], ["O", 0.5437, 0.8694, 0.5689], ["O", 0.513, 0.5577, 0.8604], ["Tm", 0.6359, 0.2621, 0.7089], ["O", 0.2213, 0.7183, 0.5754], ["Tm", 0.8456, 0.7771, 0.7943], ["O", 0.2853, 0.754, 0.4664], ["Tm", 0.7726, 0.2949, 0.5842], ["O", 0.2594, 0.4485, 0.6727], ["O", 0.1208, 0.0384, 0.4687], ["O", 0.8217, 0.6657, 0.4909], ["O", 0.1546, 0.5189, 0.9761], ["Tm", 0.0689, 0.0544, 0.618], ["O", 0.7783, 0.7606, 0.7212], ["O", 0.454, 0.5359, 0.9533], ["O", 0.2471, 0.2536, 0.9786], ["O", 0.335, 0.9883, 0.9763], ["Tm", 0.984, 0.7254, 0.6018], ["Tm", 0.5402, 0.5159, 0.7884], ["O", 0.7084, 0.2408, 0.4675], ["O", 0.3285, 0.0088, 0.5038], ["O", 0.2273, 0.7954, 0.6816], ["O", 0.4309, 0.2292, 0.6801], ["O", 0.2877, 0.9997, 0.6021], ["O", 0.7732, 0.494, 0.5592], ["Tm", 0.4473, 0.4024, 0.6308], ["Tm", 0.9406, 0.1102, 0.7274], ["O", 0.1446, 0.1134, 0.6869], ["Tm", 0.0549, 0.4097, 0.6501], ["O", 0.0722, 0.6855, 0.4941], ["Tm", 0.4045, 0.7669, 0.6116], ["Tm", 0.4918, 0.3735, 0.8991], ["O", 0.9819, 0.9316, 0.955], ["O", 0.7943, 0.2281, 0.7683], ["O", 0.0661, 0.5066, 0.5806], ["Tm", 0.5936, 0.8874, 0.7356], ["O", 0.9486, 0.905, 0.6518], ["Tm", 0.2699, 0.2956, 0.7337], ["Tm", 0.7151, 0.6009, 0.6696], ["O", 0.1592, 0.0308, 0.8719], ["Tm", 0.622, 0.1489, 0.8143], ["O", 0.7506, 0.5705, 0.8069], ["Tm", 0.3404, 0.0195, 0.6767], ["Tm", 0.4383, 0.098, 0.5584], ["Tm", 0.6502, 0.6734, 0.5446], ["O", 0.748, 0.7499, 0.975], ["Tm", 0.2542, 0.9781, 0.798], ["O", 0.1452, 0.4062, 0.4924], ["O", 0.3592, 0.2114, 0.8949], ["O", 0.443, 0.8031, 0.9416], ["O", 0.3693, 0.4619, 0.4679], ["O", 0.9435, 0.1821, 0.9746], ["O", 0.1956, 0.1905, 0.7934], ["O", 0.5616, 0.8444, 0.467], ["O", 0.926, 0.7023, 0.8616], ["O", 0.0244, 0.331, 0.7196], ["Tm", 0.954, 0.4999, 0.519], ["O", 0.4471, 0.0096, 0.836], ["O", 0.9885, 0.4093, 0.8355], ["O", 0.1582, 0.7407, 0.9432], ["O", 0.5251, 0.8952, 0.6633], ["O", 0.4894, 0.6088, 0.6607], ["O", 0.7597, 0.7363, 0.6064], ["O", 0.6748, 0.3106, 0.8664], ["O", 0.2277, 0.7672, 0.849], ["Tm", 0.1446, 0.5762, 0.8185], ["O", 0.841, 0.9498, 0.4662], ["O", 0.2499, 0.4636, 0.8737], ["O", 0.5593, 0.321, 0.9748], ["O", 0.6488, 0.045, 0.9753], ["O", 0.0041, 0.9191, 0.5649], ["O", 0.9197, 0.293, 0.5011], ["O", 0.3511, 0.3083, 0.5738], ["O", 0.6373, 0.1293, 0.5872], ["Tm", 0.2727, 0.5019, 0.5455], ["O", 0.4665, 0.5796, 0.5713], ["Tm", 0.1664, 0.2599, 0.8592], ["Tm", 0.3358, 0.6313, 0.7105], ["Tm", 0.1763, 0.8709, 0.5275], ["O", 0.9542, 0.2373, 0.6172], ["O", 0.5059, 0.2903, 0.7717], ["O", 0.7097, 0.9495, 0.795], ["Tm", 0.3631, 0.002, 0.8983], ["Tm", 0.0125, 0.7772, 0.7071], ["O", 0.9513, 0.5985, 0.6637], ["O", 0.0101, 0.6329, 0.7647], ["O", 0.6687, 0.3794, 0.6426]]}, "structure_after_r2scan": {"lattice_angstrom": [[8.708, 4.354, 0.0], [-4.354, 8.708, 0.0], [0.0, 0.0, 29.565]], "sites_fractional": [["Si", 0.9902, 0.9963, 0.4397], ["Si", 0.3027, 0.0816, 0.4537], ["Si", 0.2242, 0.4038, 0.4445], ["Si", 0.5005, 0.4998, 0.4342], ["Si", 0.421, 0.8048, 0.4364], ["Si", 0.7031, 0.9014, 0.4382], ["Si", 0.5858, 0.1998, 0.4353], ["Si", 0.8688, 0.2812, 0.4476], ["Si", 0.7734, 0.6024, 0.4439], ["Si", 0.1307, 0.7034, 0.4434], ["C", 0.2477, 0.2457, 0.4099], ["C", 0.3525, 0.9531, 0.4056], ["C", 0.4546, 0.6518, 0.4009], ["C", 0.5471, 0.3507, 0.4002], ["C", 0.6466, 0.0485, 0.4026], ["C", 0.7499, 0.7486, 0.4037], ["C", 0.8485, 0.4495, 0.4106], ["C", 0.9422, 0.1503, 0.406], ["C", 0.0523, 0.844, 0.4062], ["C", 0.1565, 0.5487, 0.4071], ["Si", 0.0984, 0.2013, 0.3711], ["Si", 0.2016, 0.9012, 0.3691], ["Si", 0.3006, 0.6006, 0.3671], ["Si", 0.3931, 0.2967, 0.3682], ["Si", 0.4972, 0.0005, 0.3674], ["Si", 0.6031, 0.7007, 0.366], ["Si", 0.702, 0.4005, 0.368], ["Si", 0.7983, 0.1, 0.3675], ["Si", 0.9028, 0.7966, 0.3685], ["Si", 0.0003, 0.499, 0.3711], ["C", 0.15, 0.05, 0.3314], ["C", 0.45, 0.15, 0.3314], ["C", 0.35, 0.45, 0.3314], ["C", 0.65, 0.55, 0.3314], ["C", 0.55, 0.85, 0.3314], ["C", 0.85, 0.95, 0.3314], ["C", 0.75, 0.25, 0.3314], ["C", 0.05, 0.35, 0.3314], ["C", 0.95, 0.65, 0.3314], ["C", 0.25, 0.75, 0.3314], ["Si", 0.0, 0.0, 0.2945], ["Si", 0.3, 0.1, 0.2945], ["Si", 0.2, 0.4, 0.2945], ["Si", 0.5, 0.5, 0.2945], ["Si", 0.4, 0.8, 0.2945], ["Si", 0.7, 0.9, 0.2945], ["Si", 0.6, 0.2, 0.2945], ["Si", 0.9, 0.3, 0.2945], ["Si", 0.8, 0.6, 0.2945], ["Si", 0.1, 0.7, 0.2945], ["C", 0.25, 0.25, 0.2577], ["C", 0.35, 0.95, 0.2577], ["C", 0.45, 0.65, 0.2577], ["C", 0.55, 0.35, 0.2577], ["C", 0.65, 0.05, 0.2577], ["C", 0.75, 0.75, 0.2577], ["C", 0.85, 0.45, 0.2577], ["C", 0.95, 0.15, 0.2577], ["C", 0.05, 0.85, 0.2577], ["C", 0.15, 0.55, 0.2577], ["Si", 0.1, 0.2, 0.2209], ["Si", 0.2, 0.9, 0.2209], ["Si", 0.3, 0.6, 0.2209], ["Si", 0.4, 0.3, 0.2209], ["Si", 0.5, 1.0, 0.2209], ["Si", 0.6, 0.7, 0.2209], ["Si", 0.7, 0.4, 0.2209], ["Si", 0.8, 0.1, 0.2209], ["Si", 0.9, 0.8, 0.2209], ["Si", 1.0, 0.5, 0.2209], ["C", 0.15, 0.05, 0.1841], ["C", 0.45, 0.15, 0.1841], ["C", 0.35, 0.45, 0.1841], ["C", 0.65, 0.55, 0.1841], ["C", 0.55, 0.85, 0.1841], ["C", 0.85, 0.95, 0.1841], ["C", 0.75, 0.25, 0.1841], ["C", 0.05, 0.35, 0.1841], ["C", 0.95, 0.65, 0.1841], ["C", 0.25, 0.75, 0.1841], ["Si", 0.0, 0.0, 0.1473], ["Si", 0.3, 0.1, 0.1473], ["Si", 0.2, 0.4, 0.1473], ["Si", 0.5, 0.5, 0.1473], ["Si", 0.4, 0.8, 0.1473], ["Si", 0.7, 0.9, 0.1473], ["Si", 0.6, 0.2, 0.1473], ["Si", 0.9, 0.3, 0.1473], ["Si", 0.8, 0.6, 0.1473], ["Si", 0.1, 0.7, 0.1473], ["C", 0.25, 0.25, 0.1105], ["C", 0.35, 0.95, 0.1105], ["C", 0.45, 0.65, 0.1105], ["C", 0.55, 0.35, 0.1105], ["C", 0.65, 0.05, 0.1105], ["C", 0.75, 0.75, 0.1105], ["C", 0.85, 0.45, 0.1105], ["C", 0.95, 0.15, 0.1105], ["C", 0.05, 0.85, 0.1105], ["C", 0.15, 0.55, 0.1105], ["Si", 0.096, 0.2004, 0.0752], ["Si", 0.1981, 0.8986, 0.072], ["Si", 0.3038, 0.6009, 0.0728], ["Si", 0.4017, 0.2988, 0.0758], ["Si", 0.4999, 0.9975, 0.0748], ["Si", 0.5974, 0.6997, 0.0728], ["Si", 0.6993, 0.4002, 0.0745], ["Si", 0.8009, 0.0998, 0.0746], ["Si", 0.9038, 0.8025, 0.0717], ["Si", 0.0012, 0.5047, 0.0735], ["C", 0.1397, 0.0531, 0.0372], ["C", 0.4501, 0.1491, 0.0397], ["C", 0.3542, 0.4444, 0.0383], ["C", 0.649, 0.5474, 0.0356], ["C", 0.5488, 0.8514, 0.0358], ["C", 0.8488, 0.9551, 0.0361], ["C", 0.7504, 0.2502, 0.0386], ["C", 0.0468, 0.3512, 0.0395], ["C", 0.9596, 0.6543, 0.0325], ["C", 0.2596, 0.749, 0.0325], ["Si", 0.9853, 0.0254, 0.997], ["Si", 0.2915, 0.1138, 0.0069], ["Si", 0.201, 0.3896, 0.0055], ["Si", 0.5053, 0.4722, 0.0005], ["Si", 0.4018, 0.8298, 0.9947], ["Si", 0.7011, 0.8964, 0.001], ["Si", 0.605, 0.1836, 0.0048], ["Si", 0.8957, 0.313, 0.003], ["Si", 0.801, 0.6046, 0.0012], ["Si", 0.1288, 0.6765, 0.9923], ["Tm", 0.0765, 0.8456, 0.894], ["O", 0.0538, 0.9052, 0.7683], ["O", 0.4199, 0.9695, 0.747], ["Tm", 0.3949, 0.653, 0.8949], ["O", 0.7276, 0.4474, 0.7316], ["Tm", 0.9185, 0.4125, 0.7674], ["Tm", 0.8415, 0.4894, 0.8715], ["O", 0.7686, 0.0495, 0.6956], ["O", 0.8458, 0.4566, 0.9726], ["O", 0.3254, 0.4804, 0.7724], ["O", 0.5304, 0.6797, 0.7564], ["O", 0.4537, 0.1696, 0.4657], ["O", 0.6256, 0.5462, 0.4663], ["Tm", 0.7314, 0.9296, 0.629], ["O", 0.5597, 0.8486, 0.5702], ["O", 0.5674, 0.5581, 0.8642], ["Tm", 0.6664, 0.2417, 0.7114], ["O", 0.2394, 0.6963, 0.5743], ["Tm", 0.8776, 0.7598, 0.7967], ["O", 0.2869, 0.7531, 0.4648], ["Tm", 0.7971, 0.2758, 0.5884], ["O", 0.2894, 0.4286, 0.6756], ["O", 0.1275, 0.0359, 0.4683], ["O", 0.8288, 0.6535, 0.4919], ["O", 0.1503, 0.5154, 0.975], ["Tm", 0.0942, 0.0339, 0.6215], ["O", 0.8107, 0.7445, 0.7242], ["O", 0.4616, 0.537, 0.9537], ["O", 0.2467, 0.2505, 0.9775], ["O", 0.3346, 0.982, 0.977], ["Tm", 0.0086, 0.7053, 0.6048], ["Tm", 0.5784, 0.4962, 0.7909], ["O", 0.714, 0.2415, 0.4658], ["O", 0.3368, 0.0043, 0.5044], ["O", 0.2569, 0.7714, 0.68], ["O", 0.4602, 0.2083, 0.6833], ["O", 0.3117, 0.9741, 0.6039], ["O", 0.7857, 0.4698, 0.5589], ["Tm", 0.4742, 0.3824, 0.6329], ["Tm", 0.9701, 0.0881, 0.7311], ["O", 0.1707, 0.087, 0.6897], ["Tm", 0.0831, 0.3898, 0.6538], ["O", 0.0748, 0.683, 0.4939], ["Tm", 0.4202, 0.7457, 0.614], ["Tm", 0.5161, 0.3711, 0.9009], ["O", 0.9938, 0.9278, 0.9546], ["O", 0.8248, 0.2085, 0.7716], ["O", 0.0823, 0.484, 0.5826], ["Tm", 0.6246, 0.8708, 0.7387], ["O", 0.9727, 0.8829, 0.6547], ["Tm", 0.3044, 0.2792, 0.7375], ["Tm", 0.7413, 0.5842, 0.6745], ["O", 0.1929, 0.0247, 0.8746], ["Tm", 0.6548, 0.1346, 0.818], ["O", 0.7876, 0.5535, 0.8092], ["Tm", 0.3696, 0.0006, 0.6792], ["Tm", 0.462, 0.0705, 0.5605], ["Tm", 0.6664, 0.652, 0.5481], ["O", 0.7493, 0.7488, 0.9753], ["Tm", 0.2796, 0.9606, 0.8009], ["O", 0.1572, 0.3995, 0.4935], ["O", 0.391, 0.2043, 0.897], ["O", 0.4636, 0.8036, 0.9443], ["O", 0.3742, 0.4604, 0.467], ["O", 0.9424, 0.1788, 0.974], ["O", 0.2262, 0.1753, 0.7965], ["O", 0.5626, 0.8465, 0.4654], ["O", 0.9585, 0.6886, 0.8638], ["O", 0.0549, 0.3083, 0.7226], ["Tm", 0.9676, 0.4897, 0.52], ["O", 0.4809, 0.993, 0.8386], ["O", 0.0226, 0.398, 0.8407], ["O", 0.1803, 0.7382, 0.944], ["O", 0.5532, 0.8728, 0.666], ["O", 0.5171, 0.5872, 0.6626], ["O", 0.7835, 0.7135, 0.6085], ["O", 0.7003, 0.3014, 0.8677], ["O", 0.255, 0.7607, 0.8489], ["Tm", 0.1753, 0.5642, 0.8214], ["O", 0.844, 0.9494, 0.4653], ["O", 0.3018, 0.4571, 0.8734], ["O", 0.5626, 0.3211, 0.9757], ["O", 0.6472, 0.0437, 0.9746], ["O", 0.0232, 0.9011, 0.5681], ["O", 0.9341, 0.2881, 0.4966], ["O", 0.3737, 0.2842, 0.5764], ["O", 0.6629, 0.1076, 0.5897], ["Tm", 0.2897, 0.4754, 0.5482], ["O", 0.4826, 0.5558, 0.5742], ["Tm", 0.1991, 0.2508, 0.8617], ["Tm", 0.3675, 0.6134, 0.7134], ["Tm", 0.1924, 0.8561, 0.5289], ["O", 0.9799, 0.2177, 0.6212], ["O", 0.5356, 0.2705, 0.7741], ["O", 0.7439, 0.934, 0.7975], ["Tm", 0.3977, 0.9973, 0.9011], ["Tm", 0.0447, 0.7571, 0.7095], ["O", 0.978, 0.579, 0.6667], ["O", 0.0437, 0.6126, 0.7665], ["O", 0.6966, 0.3614, 0.6464]]}, "definitions": "The barrier for holes is the channel's valence edge less the insulator's, and that for electrons is the insulator's conduction edge less the channel's. By our own rule, the glass's valence edge passes over one filled level for every 20 anions, which in oxides usually puts it 0.2 to 0.7 eV under the highest, and with nitrogen can put it further. Its conduction edge passes over up to as many empty levels that are spread over fewer than ten atoms.", "run_times": ["r²SCAN and HSE06 on the channel's crystal in our DFT code (8 atoms): 9 s on 16 vCPUs (AMD EPYC).", "melt, quench and vibrations of the glass with PET-MAD, 6 runs (100 atoms): 1,040 to 2,305 s each on 4 vCPUs (AMD EPYC, Intel Xeon).", "r²SCAN relaxation of the glass in our DFT code, 6 runs (100 atoms): 101 to 878 s each on 16 vCPUs (AMD EPYC, Intel Xeon).", "levels of the glass in our DFT code, once with HSE06 and twice with dielectric-dependent PBE0, 6 runs (100 atoms): 205 to 472 s each on 16 vCPUs (AMD EPYC, Intel Xeon).", "melt and quench of the insulator on the channel with PET-MAD, 10 runs (230 atoms): 576 to 1,562 s each on 16 vCPUs (AMD EPYC, Intel Xeon).", "r²SCAN relaxation of the stack in our DFT code, 10 runs (230 atoms): 141 to 214 s each on 16 vCPUs (AMD EPYC, Intel Xeon)."]}